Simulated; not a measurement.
{"material": "amorphous SiO₂/largely crystalline HfO₂ with an oxide layer of 75% Ba and 25% W", "family": "dipole layers between amorphous silica and largely crystalline hafnia", "design": {"dopant": "W", "codopant": "Ba", "share": 75}, "added_cations_1e14_per_cm2": {"Ba": 5.44, "W": 1.81}, "method": "Learned potentials made this structure. NEP89 quenched the two films, and PET-MAD relaxed them, and then, with every mass set to 25 u, melted the middle of the stack at 5000 K, held it at 3200 K for 4.5 ps, cooled it to 1400 K in 9 ps and then to 100 K, and relaxed it. r²SCAN at 500 eV (PAW, Γ point, dipole correction) then relaxed it for up to 12 steps, towards 0.12 eV/Å. Atoms tagged 0 stayed where the potentials put them, and those tagged 2 moved as one body. The undoped stacks' and crystalline oxides' values were calculated beforehand in the DFT code, with the same PAW files. A threshold shift is the vacuum step of a blank, which is the same stack with a layer of HfO₂, less this stack's.", "check_against_measurements": "This method missed its check: for six elements, differences between mean shifts were 0.32 V off, where 0.25 was allowed and predicting no change gives 0.44. That supports a large change's direction, and not its size. The other quantities are unchecked. No measured shift was compared for Ba. No measured shift was compared for W.", "limits": "There is no silicon channel, gate metal or fixed charge, and the layer was put at the interface by hand. The potentials have no explicit long-range electrostatics. PET-MAD's energies favour large dipoles more than r²SCAN's do, so it probably exaggerates differences between layers. The slab's free faces can set its gap. The melt's height is fixed by an assumed volume for each oxide, which the added thickness mostly repeats.", "note": "This is one small glass. Its step scatters from glass to glass by 0.6 to 1.2 V, depending on the layer, so only the mean of many is a prediction. A state's shares are as the DFT code divides it among the atoms, and another division would give other shares.", "zero_of_the_shifts": "The blank only adds HfO₂ to HfO₂, which should shift nothing, yet its vacuum step lies 0.26 ± 0.05 V from that of the stack with no layer, for an unknown cause. So the zero of these shifts is unsure by about that much, and those from the blank were mostly more negative than the measured ones.", "threshold_shift_of_all_cells_V": {"mean": -1.109, "standard_error": 0.077, "cells": 126, "mean_from_the_stack_with_no_layer": -0.844}, "r2SCAN": {"vacuum_step_hafnia_less_silica_eV": -0.684, "slab_gap_eV": 3.561, "highest_filled_state_shares": {"O": 0.96, "Si": 0.01, "Hf": 0.02, "Ba": 0.01, "W": 0.0}, "lowest_empty_state_shares": {"O": 0.42, "Si": 0.01, "Hf": 0.03, "Ba": 0.02, "W": 0.52}, "threshold_shift_V": -0.332, "largest_force_left_eV_per_angstrom": 0.551, "dopants": {"Ba": {"effective_coordination_number": 5.87, "oxygen_bond_angstrom": 2.731, "share_of_its_oxygens_on_Si": 0.54, "share_of_its_oxygens_on_Hf": 0.46}, "W": {"effective_coordination_number": 4.46, "oxygen_bond_angstrom": 1.843, "share_of_its_oxygens_on_Si": 0.09, "share_of_its_oxygens_on_Hf": 0.55}}, "Si_O_Si_bridges": 42, "oxygens_on_one_Si": 12, "O_O_bonds": 0}, "structure_from_the_learned_potentials": {"cell_angstrom": [10.5, 10.5, 30.0], "elements": "O Si O O O Si Si Si Si O O Si O O O O Si O O O O O O Si O Si O O O O O Si O O O O Si O O Si O O Si O Si Si O O O Si Si Si Si O Si Si O Si O O O Si Si O O O O O O O O O O Hf O O O Hf Hf Hf O O O Hf O O O O Hf Hf Hf Hf O Hf Hf O O O O O Hf Hf O O O Hf Hf Hf O O O O O O O Hf O O O O O O O Hf O O Hf Hf Hf O O Hf O O O O Hf O O O O O O Hf O Ba O O O O O Ba W O O W O Ba Ba O O Ba O Ba", "tags": "10011101111111000001100011010111011110101011100001010001110100000111000122221112212121111111212211222121222122221112111221121212211122112211221211111111111111111111", "positions_angstrom": [[5.163, 10.105, 12.152], [4.524, 10.298, 5.91], [1.972, 4.996, 6.456], [3.38, 0.012, 9.997], [2.198, 5.932, 10.653], [4.118, 3.25, 12.314], [3.104, 3.962, 7.027], [8.905, 6.153, 14.735], [6.268, 9.04, 12.784], [9.599, 6.632, 10.558], [8.611, 7.592, 15.321], [3.217, 6.912, 17.196], [5.458, 1.357, 10.333], [7.539, 2.813, 10.104], [4.598, 0.019, 7.548], [3.506, 0.895, 5.247], [0.924, 6.164, 6.922], [7.426, 4.479, 6.304], [9.435, 8.549, 8.62], [1.008, 8.319, 10.39], [5.951, 8.912, 14.312], [1.912, 10.171, 6.852], [0.801, 6.593, 8.491], [9.848, 1.529, 6.255], [1.962, 0.525, 16.253], [8.957, 5.518, 11.564], [3.828, 8.836, 5.686], [7.554, 1.286, 12.084], [4.62, 3.964, 6.36], [10.339, 5.659, 15.29], [4.759, 6.138, 10.081], [10.413, 7.531, 9.494], [3.237, 8.404, 8.205], [7.846, 9.338, 12.258], [3.723, 4.122, 13.524], [3.48, 8.075, 11.283], [4.325, 0.585, 11.209], [7.57, 10.186, 7.504], [9.739, 4.117, 11.692], [2.565, 8.672, 6.731], [1.503, 7.442, 12.878], [9.697, 3.078, 6.661], [6.565, 2.163, 11.171], [5.947, 7.631, 11.945], [4.914, 7.637, 10.695], [2.15, 1.126, 6.13], [9.974, 0.565, 7.568], [9.91, 5.659, 6.538], [6.497, 2.114, 6.891], [3.462, 5.158, 9.994], [7.138, 0.727, 6.32], [8.605, 0.116, 11.569], [8.919, 4.444, 7.009], [8.658, 4.427, 8.628], [4.135, 9.626, 8.833], [7.352, 4.305, 9.541], [5.326, 8.781, 9.587], [1.991, 7.421, 11.395], [6.092, 4.233, 8.506], [3.512, 1.666, 12.138], [2.488, 2.455, 7.026], [8.942, 10.105, 8.386], [6.124, 3.7, 6.962], [1.508, 7.546, 6.248], [8.492, 1.073, 5.475], [7.469, 5.292, 10.81], [8.697, 0.143, 9.92], [8.75, 6.119, 13.076], [3.309, 4.565, 8.492], [6.03, 0.002, 5.374], [0.724, 1.404, 5.398], [3.575, 3.782, 10.848], [3.638, 2.641, 22.935], [5.388, 3.758, 23.216], [0.141, 5.168, 22.734], [5.381, 5.129, 24.685], [8.972, 6.423, 20.47], [7.161, 0.037, 20.549], [7.172, 5.498, 20.539], [7.141, 1.175, 24.326], [7.139, 10.418, 22.744], [8.806, 9.31, 21.107], [1.887, 10.379, 24.698], [5.404, 2.647, 19.6], [7.135, 7.892, 22.927], [0.553, 6.078, 18.528], [1.846, 6.528, 20.749], [0.205, 3.6, 19.483], [1.846, 8.031, 19.326], [3.624, 0.094, 20.614], [0.133, 5.347, 20.519], [2.138, 2.795, 19.394], [3.626, 5.169, 22.734], [8.839, 2.764, 19.273], [8.892, 3.757, 23.219], [8.885, 5.132, 24.686], [1.751, 1.158, 20.501], [7.078, 1.571, 19.104], [8.893, 10.379, 24.696], [5.388, 10.38, 24.699], [5.386, 9.01, 23.226], [3.629, 5.404, 20.637], [3.635, 10.417, 22.742], [5.392, 9.217, 21.089], [0.14, 2.642, 22.937], [3.632, 6.42, 24.32], [1.889, 3.759, 23.223], [0.048, 10.406, 20.65], [0.14, 10.42, 22.738], [0.134, 7.894, 22.93], [5.392, 2.322, 24.745], [1.881, 7.572, 24.749], [0.248, 9.179, 19.104], [5.32, 6.557, 20.912], [9.057, 4.16, 17.429], [3.64, 1.172, 24.326], [5.386, 1.224, 20.997], [9.826, 0.676, 15.459], [2.586, 5.604, 16.492], [1.891, 2.322, 24.753], [5.386, 7.57, 24.748], [1.928, 9.232, 21.109], [6.878, 2.588, 16.308], [7.133, 6.422, 24.315], [10.138, 1.406, 18.103], [7.131, 5.168, 22.73], [5.374, 7.956, 19.417], [8.886, 9.01, 23.222], [0.14, 1.171, 24.326], [8.67, 3.95, 20.972], [4.542, 7.606, 16.605], [0.741, 4.814, 16.879], [7.142, 2.643, 22.932], [8.882, 7.572, 24.746], [5.47, 4.015, 21.095], [2.048, 4.003, 21.101], [1.884, 9.01, 23.223], [3.634, 7.893, 22.935], [3.816, 1.468, 19.004], [6.726, 9.395, 18.907], [1.885, 5.13, 24.696], [8.89, 2.322, 24.752], [6.81, 6.654, 18.892], [0.134, 6.424, 24.319], [3.62, 6.665, 18.835], [8.815, 2.68, 14.03], [7.781, 4.996, 15.201], [0.342, 3.062, 15.48], [2.058, 8.049, 17.291], [1.675, 3.031, 17.46], [10.019, 0.52, 12.181], [10.488, 8.968, 14.1], [7.178, 4.203, 16.882], [5.778, 3.133, 12.2], [3.638, 9.212, 19.14], [0.529, 1.537, 16.501], [5.64, 5.023, 16.766], [4.988, 6.184, 14.464], [4.495, 10.104, 16.463], [3.788, 3.994, 19.195], [9.05, 1.247, 20.588], [8.812, 7.911, 18.023], [6.995, 4.019, 18.867], [0.791, 2.448, 10.789]]}, "structure_after_r2SCAN": {"cell_angstrom": [10.5, 10.5, 30.0], "elements": "O Si O O O Si Si Si Si O O Si O O O O Si O O O O O O Si O Si O O O O O Si O O O O Si O O Si O O Si O Si Si O O O Si Si Si Si O Si Si O Si O O O Si Si O O O O O O O O O O Hf O O O Hf Hf Hf O O O Hf O O O O Hf Hf Hf Hf O Hf Hf O O O O O Hf Hf O O O Hf Hf Hf O O O O O O O Hf O O O O O O O Hf O O Hf Hf Hf O O Hf O O O O Hf O O O O O O Hf O Ba O O O O O Ba W O O W O Ba Ba O O Ba O Ba", "tags": "10011101111111000001100011010111011110101011100001010001110100000111000122221112212121111111212211222121222122221112111221121212211122112211221211111111111111111111", "positions_angstrom": [[5.149, 10.058, 12.193], [4.524, 10.298, 5.91], [1.972, 4.996, 6.456], [3.428, 0.013, 9.994], [2.292, 5.791, 10.716], [4.263, 3.174, 12.248], [3.104, 3.962, 7.027], [8.542, 6.471, 14.563], [6.296, 8.984, 12.759], [9.471, 6.627, 10.504], [8.75, 7.935, 15.108], [2.751, 6.875, 16.77], [5.601, 1.27, 10.378], [7.566, 2.834, 10.121], [4.598, 0.019, 7.548], [3.506, 0.895, 5.247], [0.924, 6.164, 6.922], [7.426, 4.479, 6.304], [9.435, 8.549, 8.62], [0.98, 8.163, 10.493], [5.907, 8.788, 14.272], [1.912, 10.171, 6.852], [0.801, 6.593, 8.491], [9.848, 1.529, 6.255], [1.592, 0.475, 15.648], [8.701, 5.658, 11.571], [3.828, 8.836, 5.686], [7.771, 1.318, 12.115], [4.62, 3.964, 6.36], [9.796, 5.52, 14.975], [4.785, 6.196, 9.931], [10.373, 7.501, 9.5], [3.237, 8.404, 8.205], [7.811, 9.346, 12.215], [3.557, 3.943, 13.399], [3.492, 8.045, 11.181], [4.4, 0.537, 11.184], [7.57, 10.186, 7.504], [9.439, 4.301, 11.992], [2.565, 8.672, 6.731], [1.778, 7.242, 12.941], [9.697, 3.078, 6.661], [6.707, 2.088, 11.201], [5.937, 7.612, 11.878], [4.949, 7.65, 10.607], [2.15, 1.126, 6.13], [9.974, 0.565, 7.568], [9.91, 5.659, 6.538], [6.497, 2.114, 6.891], [3.573, 5.124, 9.959], [7.138, 0.727, 6.32], [8.731, 0.062, 11.581], [8.919, 4.444, 7.009], [8.658, 4.427, 8.628], [4.135, 9.626, 8.833], [7.345, 4.295, 9.52], [5.368, 8.811, 9.538], [2.057, 7.3, 11.391], [6.092, 4.233, 8.506], [3.606, 1.644, 12.088], [2.488, 2.455, 7.026], [8.942, 10.105, 8.386], [6.124, 3.7, 6.962], [1.508, 7.546, 6.248], [8.492, 1.073, 5.475], [7.299, 5.347, 10.73], [8.677, 0.096, 9.928], [8.276, 6.429, 12.949], [3.309, 4.565, 8.492], [6.03, 0.002, 5.374], [0.724, 1.404, 5.398], [3.979, 3.806, 10.789], [3.226, 2.516, 22.43], [4.976, 3.632, 22.711], [-0.271, 5.042, 22.229], [4.969, 5.003, 24.18], [8.499, 6.381, 20.014], [6.737, -0.08, 20.037], [6.778, 5.378, 20.1], [6.729, 1.049, 23.821], [6.727, 10.293, 22.239], [8.387, 9.237, 20.565], [1.475, 10.253, 24.193], [4.983, 2.521, 19.125], [6.723, 7.766, 22.422], [0.101, 6.216, 18.124], [1.423, 6.445, 20.331], [-0.16, 3.719, 18.84], [1.388, 7.954, 18.873], [3.226, -0.043, 20.121], [-0.302, 5.317, 20.08], [1.702, 2.698, 18.904], [3.214, 5.043, 22.23], [8.435, 2.728, 18.7], [8.48, 3.631, 22.714], [8.473, 5.006, 24.181], [1.362, 1.089, 20.046], [6.668, 1.465, 18.577], [8.481, 10.254, 24.191], [4.976, 10.254, 24.194], [4.974, 8.884, 22.721], [3.193, 5.292, 20.159], [3.223, 10.292, 22.237], [4.994, 9.088, 20.549], [-0.272, 2.516, 22.432], [3.22, 6.294, 23.815], [1.477, 3.634, 22.718], [-0.362, 10.39, 20.164], [-0.272, 10.294, 22.233], [-0.278, 7.768, 22.425], [4.98, 2.196, 24.24], [1.469, 7.447, 24.244], [-0.124, 9.204, 18.605], [4.953, 6.431, 20.269], [8.631, 4.161, 17.012], [3.228, 1.047, 23.821], [4.978, 1.108, 20.503], [9.388, 0.748, 15.129], [2.053, 5.634, 16.029], [1.479, 2.196, 24.248], [4.974, 7.444, 24.243], [1.523, 9.138, 20.612], [6.408, 3.076, 16.075], [6.721, 6.297, 23.81], [9.89, 1.437, 17.681], [6.719, 5.042, 22.225], [4.924, 7.807, 18.772], [8.474, 8.884, 22.717], [-0.272, 1.045, 23.821], [8.344, 3.875, 20.467], [4.157, 7.585, 16.373], [0.216, 4.786, 16.604], [6.73, 2.517, 22.427], [8.47, 7.446, 24.242], [5.025, 3.895, 20.627], [1.595, 3.896, 20.597], [1.472, 8.884, 22.718], [3.222, 7.767, 22.431], [3.406, 1.337, 18.493], [6.256, 9.266, 18.358], [1.473, 5.004, 24.191], [8.478, 2.197, 24.248], [6.424, 6.359, 18.125], [-0.278, 6.298, 23.814], [3.088, 6.539, 18.389], [8.158, 3.058, 14.17], [7.172, 5.725, 15.225], [0.14, 3.001, 14.847], [1.654, 8.073, 16.806], [1.306, 3.01, 16.94], [10.178, 0.292, 12.176], [10.765, 9.011, 14.089], [6.503, 4.729, 16.74], [5.903, 3.004, 12.312], [3.245, 9.085, 18.659], [0.21, 1.54, 16.007], [4.842, 5.049, 16.412], [4.362, 6.345, 14.043], [4.322, 10.151, 16.197], [3.354, 3.869, 18.734], [8.644, 1.2, 20.042], [8.419, 7.991, 17.618], [6.563, 3.937, 18.563], [0.937, 2.916, 12.371]]}, "run_times": ["melt and quench of 2 cells with the learned potential PET-MAD, 64 runs (164 atoms): 1,806 to 5,911 s each on 4 vCPUs (AMD EPYC, Intel Xeon).", "r²SCAN relaxation, 127 runs (164 atoms): 127 to 850 s each on 16 vCPUs (AMD EPYC, Intel Xeon).", "HSE06 single point, 4 runs (164 atoms): 457 to 719 s each on 16 vCPUs (AMD EPYC)."]}